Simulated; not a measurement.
{"formula": "Pd8Ga2Ge", "space_group": "Immm", "property": "plasma frequency and Fermi velocity", "method": {"name": "r²SCAN", "program": "The DFT code and BoltzTraP2 26.3.1", "known_error": "In our tests on 28 metals, its plasma frequencies missed the measured ones by 13% in the median and were mostly too high, most of all in the magnets Fe and FeSn, at 1.7 and 2.6 times the measured."}, "notes": ["BoltzTraP2 interpolated the bands from 537 irreducible k-points. The sums over the Fermi surface are at 300 K, without spin–orbit coupling. The plasma frequency is Drude's, unscreened. All electrons are taken to have one mean free path λ, which isn't calculated. Correlations that make electrons heavier are left out."], "structure": {"cell": {"a": 4.101, "b": 7.064, "c": 11.403}, "sites": [["Pd", "4g", 0, 0.3128, 0], ["Pd", "4i", 0, 0, 0.138], ["Pd", "8l", 0, 0.2252, 0.34], ["Ga", "4j", 0.5, 0, 0.3093], ["Ge", "2b", 0, 0.5, 0.5]], "relaxed_in": "r²SCAN", "starting_structure": "a calculated one from the Alexandria database"}, "values": {"plasma_frequency_eV": 4.69, "rms_fermi_velocity_1e5_m_per_s": 5.98, "resistivity_times_mean_free_path_1e-16_ohm_m2": 14.1, "lowest_plasma_frequency_eV": 4.31, "highest_plasma_frequency_eV": 4.89, "resistivity_times_mean_free_path_along_best_axis_1e-16_ohm_m2": 12.5, "resistivity_times_mean_free_path_along_worst_axis_1e-16_ohm_m2": 16.6}, "ground_state": {"method": "r²SCAN", "program": "dft", "energy_above_hull_meV_per_atom": 57, "magnetic_order": "none"}, "notes_on_the_results": {"notes": ["The plasma frequency is 4.89 eV along b, 4.84 along a and 4.31 along c, with a root mean square of 4.69. On their own k-mesh, these sums have 0.35 states per eV and atom at the Fermi level.", "The resistivity times λ is 12.5 × 10⁻¹⁶ Ω m² along b, 13.8 along a and 16.6 along c, with a harmonic mean of 14.1.", "The remaining notes are on the crystal's structure and ground state.", "Another structure of this formula, one from Alexandria in space group C2/m, lies 25 meV per atom below the crystal."]}, "run_times": {"this_property": ["r²SCAN single point with band energies, 5 runs (11 atoms, 300 k-points): from 16 s (bands at 93 k-points) to 31 s (bands at 537 k-points) on 16 vCPUs (Intel Xeon), summing to 1.9 min.", "BoltzTraP2, band interpolation and Boltzmann transport, 3 runs (11 atoms, 6 bands): from 9 s (93 irreducible k-points) to 13 s (537 irreducible k-points) on 4 vCPUs (AMD EPYC), summing to 35 s.", "Together these used 34 vCPU-minutes."]}}